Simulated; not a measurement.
{"formula": "C18H10N4O4Zn", "space_group": "P-1", "property": "orbital make-up of the electronic states", "method": {"name": "r²SCAN+rVV10, with Löwdin's projections of the states", "program": "our DFT code", "known_error": "In our tests on 61 crystals, our DFT code and VASP agreed within 0.05 eV on a centre and 1 point on a share nine times in ten, but another choice of orbitals often changes a share by 10 to 60% of itself, and typically moves a centre by 0.1 eV, or by 0.3 for an early metal's d and 0.7 for a metal's p."}, "notes": ["Our DFT code projects the states on free atoms' orbitals, made orthogonal by Löwdin's method, and our own script averages over energy, so counts and shares are approximate.", "A shell's centre is the mean energy of the middle 80% of its filled states, over all its element's atoms, and its marks are the means around their 10% and 90% points. Its count includes its share of the bonds, so a formally empty shell has one too.", "What a shell has below the lowest energy that is counted, as in the 2s bands of N, O and F, is left out, so its count can be short.", "In our tests against measurement (in arXiv:1505.05245 and arXiv:2007.11150), r²SCAN put the d states of Zn and Cd 1.6 to 3.2 eV too high.", "Energies are from the valence-band top, and states are counted down to −12 eV, or −17 for Zn 3d. A shell may have gaps between its marks, so its centre is a mean and needn't be a level. Weight in a distant band can pull a mark far out, and the centre too.", "The shares of the highest filled and the lowest empty state are means over any states that are degenerate with them. Those within 0.3 eV can differ, since a flatter band nearby can outweigh that state.", "The rest of the states lies in shells that aren't named, such as most elements' outer s, or in no orbital, as between the atoms. Most metals' empty p shells aren't projected on, so their neighbours' counts and shares take in part of that weight.", "The remaining notes are on the crystal's structure and ground state.", "The gap in r²SCAN+rVV10 is typically 20 to 30% too narrow, by our tests."], "values": {"filled_shells": {"Zn 3d": {"electrons_per_atom": 9.9, "centre_eV": -4.39, "lower_mark_eV": -5.7, "upper_mark_eV": -2.6}, "C 2p": {"electrons_per_atom": 2.6, "centre_eV": -5.2, "lower_mark_eV": -9.8, "upper_mark_eV": -1.2}, "O 2p": {"electrons_per_atom": 4.8, "centre_eV": -2.85, "lower_mark_eV": -6.9, "upper_mark_eV": -0.3}, "N 2p": {"electrons_per_atom": 3.6, "centre_eV": -4.24, "lower_mark_eV": -9.5, "upper_mark_eV": -0.8}, "H 1s": {"electrons_per_atom": 0.7, "centre_eV": -5.84, "lower_mark_eV": -9.8, "upper_mark_eV": -3.2}}, "shares_within_0.3_eV_of_the_valence_band_top_percent": {"O 2p": 78, "C 2p": 13, "N 2p": 4, "Zn 3d": 1, "the rest": 3}, "shares_within_0.3_eV_of_the_conduction_band_bottom_percent": {"C 2p": 63, "N 2p": 32, "the rest": 4}, "shares_of_the_highest_filled_state_percent": {"O 2p": 82, "C 2p": 12, "N 2p": 2, "the rest": 4}, "shares_of_the_lowest_empty_state_percent": {"C 2p": 62, "N 2p": 33, "the rest": 5}}, "structure": {"cell": {"a": 6.723, "b": 8.158, "c": 14.003, "alpha": 103.33, "beta": 97.67, "gamma": 95.42}, "sites": [["Zn", "2i", 0.1216, 0.5028, 0.403], ["C", "2i", 0.0048, 0.5962, 0.8065], ["C", "2i", 0.024, 0.0834, 0.518], ["C", "2i", 0.0232, 0.2022, 0.4525], ["C", "2i", 0.0392, 0.7175, 0.9868], ["C", "2i", 0.0765, 0.8294, 0.1533], ["C", "2i", 0.099, 0.0929, 0.8607], ["C", "2i", 0.1125, 0.6175, 0.9023], ["C", "2i", 0.1382, 0.2053, 0.0273], ["C", "2i", 0.1786, 0.327, 0.2078], ["C", "2i", 0.2371, 0.4351, 0.736], ["C", "2i", 0.2486, 0.2268, 0.1265], ["C", "2i", 0.2879, 0.5391, 0.9124], ["C", "2i", 0.3504, 0.4461, 0.829], ["C", "2i", 0.3901, 0.7866, 0.4066], ["C", "2i", 0.4222, 0.1492, 0.1462], ["C", "2i", 0.4391, 0.2813, 0.3193], ["C", "2i", 0.4835, 0.8236, 0.7569], ["C", "2i", 0.506, 0.9566, 0.4541], ["O", "2i", 0.0405, 0.8458, 0.6373], ["O", "2i", 0.0969, 0.3593, 0.4978], ["O", "2i", 0.3113, 0.7065, 0.4649], ["O", "2i", 0.3713, 0.733, 0.3151], ["N", "2i", 0.0687, 0.5067, 0.7251], ["N", "2i", 0.1453, 0.7352, 0.0778], ["N", "2i", 0.2062, 0.1094, 0.9495], ["N", "2i", 0.2746, 0.3539, 0.3017], ["H", "2i", 0.0651, 0.1353, 0.5976], ["H", "2i", 0.1483, 0.0153, 0.7966], ["H", "2i", 0.162, 0.8437, 0.2269], ["H", "2i", 0.2849, 0.3684, 0.6684], ["H", "2i", 0.3702, 0.5558, 0.9866], ["H", "2i", 0.3485, 0.8784, 0.7371], ["H", "2i", 0.4035, -0.0118, 0.5919], ["H", "2i", 0.4795, 0.0691, 0.0856], ["H", "2i", 0.4854, 0.3832, 0.8323], ["H", "2i", 0.5119, 0.3054, 0.3962]], "relaxed_in": "r²SCAN+rVV10", "starting_structure": "a measured one from the Crystallography Open Database"}, "ground_state": {"method": "r²SCAN+rVV10", "program": "our DFT code", "energy_above_hull_meV_per_atom": 223, "magnetic_order": "none"}, "notes_on_the_results": {"notes": ["The remaining notes are on the crystal's structure and ground state.", "Its volume ends 8% smaller than in the measured structure from which it began. The calculation leaves out thermal and zero-point expansion."]}, "run_times": {"this_property": ["Our DFT code, r²SCAN+rVV10 single point with density of states (74 atoms, 48 k-points, 315-point k-mesh for the density of states): 5.7 min on 16 vCPUs (AMD EPYC)."]}}